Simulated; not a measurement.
{"formula": "TaCrIr2", "space_group": "P4/mmm", "property": "Bader charges", "method": {"name": "r²SCAN, with Bader's analysis of the density", "program": "our DFT code", "known_error": "In our tests on over 100 crystals, our DFT code's and VASP's mean charges of an element differed by 0.01 e in the median, and by about 0.3 e at most, in perchlorates, where our DFT code's match a calculation with all the electrons."}, "notes": ["A Bader charge is not an oxidation state: in a salt it's usually smaller, and in an alloy it also counts how the atoms share the space.", "Our own script averages the atoms' charges, and gives any maximum of the density on a bond between two like atoms of a non-metal or metalloid to those atoms.", "Electrons between the atoms, as in an electride, count as an atom's unless the density has a maximum there.", "The values leave out spin–orbit coupling.", "The remaining notes are on the crystal's structure and ground state.", "r²SCAN puts the magnetic metals Cr, Fe and Co too low in energy beside many of their compounds, so one that has been made can seem unstable, most of all where that element is among its competing phases.", "r²SCAN can give a metal moments that are too large, or that the real one lacks, and can choose the wrong order."], "caution": "The crystal's structure or ground state is in some doubt; see the notes after the results.", "structure": {"cell": {"a": 4, "c": 3.71}, "sites": [["Ta", "1a", 0, 0, 0], ["Cr", "1c", 0.5, 0.5, 0], ["Ir", "2e", 0, 0.5, 0.5]], "relaxed_in": "r²SCAN", "starting_structure": "a calculated one from the Alexandria database"}, "values": {"mean_charges_e": {"Ta": 1.56, "Cr": 0.9, "Ir": -1.23}, "mean_basin_volumes_Å3": {"Ta": 12.2, "Cr": 9.8, "Ir": 18.7}}, "ground_state": {"method": "r²SCAN", "program": "our DFT code", "energy_above_hull_meV_per_atom": 6, "magnetic_order": "antiferromagnetic"}, "notes_on_the_results": {"notes": ["The remaining notes are on the crystal's structure and ground state.", "In its magnetic order, a distortion strains the crystal by up to 0.4%, which is averaged out in the structure that is given."]}, "run_times": {"this_property": ["Our DFT code, r²SCAN single point with Bader charges (8 atoms, 720 k-points, spin-polarised): 24 s on 16 vCPUs (AMD EPYC)."]}}